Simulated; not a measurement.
{"formula": "PtP4F12", "space_group": "I-43m", "property": "electric field gradients and quadrupole couplings", "method": {"name": "r²SCAN+rVV10", "program": "dft", "known_error": "In our tests on 74 crystals, 83 quadrupole couplings of various elements lay typically 10% from the measured ones, and within 25% four times in five, though small ones can be far off."}, "notes": ["The gradients are for atoms at rest. Vzz is the tensor's principal value of largest size.", "Spin–orbit coupling is left out, which can move the gradients at and beside Pt. In our tests it moved some heavy elements' by next to nothing, and Bi's in Bi₂Se₃ by over half.", "The remaining notes are on the crystal's structure and ground state.", "In a crystal of molecules, the gap in r²SCAN+rVV10 was typically 35 to 45% narrower than by G₀W₀ in our tests."], "values": {"sites": {"Pt": {"Vzz_1e21_V_per_m2": 0.0}, "P": {"Vzz_1e21_V_per_m2": -12.0, "asymmetry": 0.0}, "F": {"Vzz_1e21_V_per_m2": 16.6, "asymmetry": 0.07, "Vzz_axis": "towards a neighbouring P"}}}, "structure": {"cell": {"a": 8.026}, "sites": [["Pt", "2a", 0, 0, 0], ["P", "8c", 0.1598, 0.1598, 0.1598], ["F", "24g", 0.1457, 0.1457, 0.353]], "relaxed_in": "r²SCAN+rVV10", "starting_structure": "a calculated one from the Materials Project"}, "ground_state": {"method": "r²SCAN+rVV10", "program": "dft", "energy_above_hull_meV_per_atom": 18, "magnetic_order": "none"}, "notes_on_the_results": {"notes": ["Among the atoms of F, Vzz lies along 12 different directions.", "By Löwdin's projections, F's p orbital along the axis of Vzz holds 1.70 electrons, and the two across it 1.92 each on average. These counts move charge from anions to cations, so they compare only between sites with like neighbours, and to about 0.03 electron. In our tests such counts followed large changes of a gradient, but not always those of about 10%."]}, "run_times": {"this_property": ["r²SCAN+rVV10 single point with electric field gradients (17 atoms, 6×6×6 k-mesh): 19 s on 4 vCPUs (AMD EPYC).", "r²SCAN+rVV10 single point (17 atoms, 6×6×6 k-mesh): 23 s on 4 vCPUs (AMD EPYC).", "Together these used 2.8 vCPU-minutes."]}}